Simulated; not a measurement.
{"material": "amorphous As₅Te₈₁Se₁₄", "family": "infrared chalcogenide glasses", "design": {"base": "Te", "second": "Se", "second_percent": 14, "third": "As", "third_percent": 5, "fourth": null, "fourth_percent": 0}, "nominal_atomic_percent": {"As": 5.0, "Se": 14.0, "Te": 81.0}, "method": "One cell of this glass, which learned potentials quenched from the melt and DFT then relaxed. One cell's values scatter about the glass's. The melts were cooled under a load, which was chosen to bring six trial glasses near their measured densities. So fast a quench leaves more disorder than a real glass has, and the composition may really crystallise or unmix. VASP then calculated the cells in r²SCAN+rVV10 at one k-point, without spin. A cell counts as relaxed if no force is over 0.15 eV/Å. A learned potential proposes how the ions follow a strain or a field, and directions in which it slides are pinned. That can leave one cell's modulus a fifth too high. The moduli are Voigt's averages, an upper bound. Neighbours are counted within 0.4 Å of the sum of their covalent radii but not across four-membered rings, and their means are over the atoms. The mean bond length averages each kind of bond's median. The formation energy is from the elements' crystals and molecules, whose runs had their own cutoff and k-meshes, with no correction. The electrons' responses are plain r²SCAN's. The spectrum is of independent electrons on a finer mesh, with the empty bands raised by HSE06's shift. Tauc's line is fitted where α is 100,000 to 400,000 per cm. The index is at 1550 nm, from that spectrum alone. The index leaves out the defects' absorption, below the Tauc gap or under 0.25 eV in r²SCAN. A nearly gapless cell's index can be a fifth from the others'.", "check_against_measurements": {"summary": "Against measurements on chalcogenide films and glasses, this method's mean error, and its root-mean-square error in a change, were: density 3% low and 4% (32 cases, and 1 with no value); Young's modulus 14% low and 20% (32 cases); index 7% high and 11% (18 cases); dielectric constant κ 4% high and 24% (8 cases, and 2 with no value); Tauc gap 22% low and 29% (27 cases). Over amorphous materials of all sorts, they were 1% high and 2% for 50 bond lengths, and 1% high and 13% for 53 coordination numbers. Between like materials the Tauc gap did no better than predicting no change. There were too few cases to judge dielectric constant κ. No formation energy or thermal conductivity was compared.", "properties": {"density": {"bar": "met", "least_change_taken_as_resolved": "10%"}, "Young's modulus": {"bar": "missed, with an error in a change of 20%, against a bar of 13% and 44% for predicting no change", "least_change_taken_as_resolved": "22%"}, "refractive index": {"bar": "missed, with an error in a change of 11%, against a bar of 3.5% and 22% for predicting no change", "least_change_taken_as_resolved": "13%"}, "mean bond length": {"bar": "missed, with an error in a change of 2.7% among films, against a bar of 2% and 22% for predicting no change", "least_change_taken_as_resolved": "4%"}, "mean coordination number": {"bar": "missed, with an error in a change of 13% (15% among films), against a bar of 10% and 69% for predicting no change", "least_change_taken_as_resolved": "17%"}}, "failed": {"Tauc gap, between like materials": "an error in a change of 29%, against a bar of 9% and 24% for predicting no change"}}, "atoms_in_the_cell": {"As": 4, "Se": 14, "Te": 80}, "density_g_per_cm3": 5.567, "mean_coordination": 2.224, "mean_bond_length_angstrom": 2.771, "formation_energy_ev_per_atom": 0.128, "failures": ["It gave no elastic constants. The learned potential, which proposes the ions' moves, kept sliding into other minima."], "structure_from_the_learned_potential": {"cubic_cell_side_angstrom": 14.975, "positions_angstrom": {"As": [[8.529, 8.982, 10.821], [1.821, 1.775, 3.838], [7.524, 14.688, 10.006], [8.627, 11.679, 5.874]], "Se": [[9.089, 12.445, 1.769], [9.633, 9.857, 4.711], [0.808, 10.37, 1.864], [13.612, 14.526, 4.037], [7.251, 8.874, 8.668], [14.458, 11.478, 7.373], [8.786, 11.292, 11.271], [14.42, 10.262, 13.657], [1.997, 13.479, 9.698], [10.552, 13.178, 6.256], [2.712, 3.966, 4.052], [1.365, 13.92, 1.342], [10.278, 6.669, 2.077], [1.72, 11.437, 6.504]], "Te": [[10.565, 0.06, 13.331], [1.061, 9.709, 10.315], [13.604, 0.524, 13.958], [8.972, 4.827, 7.765], [4.999, 1.742, 1.396], [0.788, 12.329, 11.785], [6.002, 6.707, 9.252], [10.779, 5.911, 10.744], [10.819, 8.457, 9.477], [5.774, 10.537, 5.14], [3.214, 0.397, 6.973], [1.241, 0.152, 12.739], [13.532, 3.99, 13.344], [5.153, 12.883, 7.064], [7.703, 0.024, 13.779], [0.891, 13.304, 3.748], [7.68, 0.717, 7.538], [11.135, 13.414, 10.344], [0.846, 8.114, 13.383], [3.01, 3.955, 7.117], [13.765, 14.662, 6.65], [11.73, 4.36, 5.525], [4.301, 14.671, 12.676], [5.456, 8.783, 12.517], [7.553, 12.023, 14.694], [0.644, 5.237, 10.219], [0.992, 7.867, 1.32], [4.662, 2.804, 13.75], [2.959, 10.693, 3.277], [11.419, 11.647, 8.192], [1.289, 4.462, 13.408], [1.682, 1.677, 1.175], [4.953, 5.641, 13.78], [12.625, 9.668, 11.523], [11.081, 0.769, 1.858], [6.821, 3.216, 8.308], [9.742, 6.11, 14.609], [7.02, 12.198, 9.203], [14.244, 4.406, 4.395], [10.428, 0.786, 4.56], [12.844, 7.386, 1.662], [7.345, 8.777, 3.476], [2.984, 3.707, 9.95], [7.772, 1.379, 1.647], [11.992, 2.797, 9.605], [7.61, 2.833, 12.655], [13.829, 4.518, 8.148], [4.93, 11.702, 1.519], [12.168, 10.098, 1.895], [4.391, 8.552, 6.597], [4.022, 0.297, 4.265], [7.247, 5.692, 12.205], [4.838, 7.878, 2.15], [0.738, 1.772, 7.038], [13.092, 6.841, 12.272], [3.732, 7.881, 10.388], [10.936, 12.28, 14.223], [13.017, 10.707, 4.493], [10.011, 8.751, 13.743], [8.098, 2.349, 4.396], [5.052, 0.627, 10.19], [3.099, 11.626, 14.33], [4.981, 11.598, 12.311], [13.445, 13.012, 0.28], [10.416, 2.937, 12.255], [13.745, 8.099, 5.073], [7.514, 13.031, 3.86], [5.793, 4.785, 4.705], [7.861, 6.544, 5.659], [1.993, 4.647, 1.153], [1.589, 6.45, 7.262], [14.395, 8.839, 7.817], [10.933, 7.087, 5.432], [5.974, 5.385, 2.008], [7.485, 9.126, 14.879], [2.624, 7.382, 4.797], [3.022, 11.333, 8.744], [10.877, 3.558, 1.709], [13.592, 4.174, 1.557], [13.25, 0.271, 9.912]]}}, "structure_relaxed_by_dft": {"cubic_cell_side_angstrom": 15.131, "positions_angstrom": {"As": [[8.658, 9.123, 11.07], [1.56, 1.826, 3.811], [7.579, 14.68, 10.081], [8.681, 11.612, 5.937]], "Se": [[8.965, 12.985, 2.116], [9.639, 10.027, 4.394], [0.554, 10.226, 2.079], [13.902, 14.787, 3.801], [7.414, 8.652, 8.903], [14.766, 11.49, 7.574], [8.784, 11.487, 11.387], [14.529, 10.44, 13.891], [1.958, 13.564, 9.783], [10.609, 13.115, 6.346], [2.723, 3.898, 4.1], [1.59, 13.809, 1.335], [10.199, 6.872, 1.854], [1.782, 11.495, 6.611]], "Te": [[10.92, 0.352, 13.778], [1.224, 9.788, 10.606], [13.798, 0.965, 14.573], [9.269, 4.699, 7.769], [5.012, 1.635, 1.476], [0.811, 12.494, 11.962], [6.152, 6.545, 9.632], [10.879, 6.101, 10.924], [10.961, 8.664, 9.694], [5.735, 10.468, 5.239], [3.131, 0.338, 6.962], [1.501, 0.219, 12.712], [13.625, 4.138, 13.321], [5.184, 13.0, 7.121], [7.99, 0.175, 13.885], [0.603, 12.882, 3.492], [7.8, 0.558, 7.64], [11.342, 13.728, 10.405], [0.811, 8.263, 13.603], [3.074, 3.803, 7.034], [13.835, 14.886, 6.373], [11.955, 4.458, 5.396], [4.231, 14.834, 12.654], [5.584, 8.956, 12.572], [7.582, 12.317, 0.055], [0.719, 4.961, 10.131], [0.768, 7.674, 1.3], [4.866, 2.63, 13.982], [2.817, 10.543, 3.282], [11.559, 11.856, 8.378], [1.208, 4.803, 13.347], [1.915, 1.617, 1.072], [4.992, 5.486, 14.046], [12.747, 9.838, 11.887], [11.443, 1.082, 2.057], [7.173, 3.111, 8.547], [9.981, 6.648, 14.438], [7.145, 12.194, 9.277], [14.474, 4.512, 4.232], [10.481, 0.889, 4.674], [12.902, 7.508, 1.642], [7.32, 8.724, 3.576], [2.959, 3.362, 9.898], [7.962, 2.007, 1.567], [12.11, 2.751, 9.45], [7.876, 2.851, 12.996], [13.817, 4.434, 7.984], [4.802, 11.707, 1.595], [12.346, 10.281, 1.957], [4.425, 8.454, 6.686], [3.469, 15.115, 4.211], [7.277, 6.037, 12.583], [4.821, 7.852, 2.174], [0.69, 1.78, 6.856], [13.346, 6.921, 12.196], [3.841, 7.826, 10.533], [11.201, 12.741, 14.747], [13.018, 10.753, 4.679], [10.256, 9.417, 13.792], [8.179, 2.395, 4.339], [5.118, 0.541, 10.112], [3.108, 11.898, 14.461], [4.921, 11.633, 12.35], [13.938, 13.381, 0.13], [10.629, 2.991, 12.339], [13.702, 8.23, 5.397], [7.408, 13.231, 4.194], [5.804, 4.843, 4.908], [7.943, 6.482, 5.858], [1.881, 4.518, 0.96], [1.751, 6.342, 7.364], [14.707, 9.008, 8.322], [10.96, 7.138, 5.295], [5.815, 5.291, 2.158], [7.673, 9.549, 15.115], [2.685, 7.354, 4.817], [3.209, 11.567, 8.808], [10.887, 3.832, 1.675], [13.676, 4.369, 1.427], [13.47, 0.289, 9.853]]}}, "run_times": ["melt and quench on a learned NEP in LAMMPS, and an anneal on PET-MAD-S 1.6, 6 runs (97 to 102 atoms): 987 to 1,106 s each on 4 vCPUs (AMD EPYC).", "r²SCAN+rVV10 relaxation in VASP, 6 runs (97 to 102 atoms): 1,390 to 3,454 s each on 16 vCPUs (AMD EPYC, Intel Xeon).", "a step, with no result, 4 runs: 87 to 14,021 s each on 16 vCPUs (AMD EPYC, Intel Xeon).", "r²SCAN+rVV10 elastic constants in VASP, 5 runs (97 to 102 atoms): 1,239 to 2,429 s each on 16 vCPUs (AMD EPYC).", "HSE06 levels in VASP, 4 runs (97 to 102 atoms): 251 to 439 s each on 16 vCPUs (AMD EPYC).", "r²SCAN optical spectrum in VASP, 4 runs (97 to 102 atoms): 705 to 1,125 s each on 16 vCPUs (AMD EPYC).", "r²SCAN+rVV10 elastic constants in VASP, with no result: 356 s on 16 vCPUs (AMD EPYC)."]}